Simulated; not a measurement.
{"formula": "PrCoGe2", "space_group": "Cmcm", "property": "electric field gradients and quadrupole couplings", "method": {"name": "r²SCAN", "program": "our DFT code", "known_error": "In our tests on 74 crystals, none a known magnet or with a U, 83 quadrupole couplings lay typically 10% from the measured ones, but small ones can be far off, and in four salts with nearly degenerate d orbitals Fe's Mössbauer splittings were mostly 1.6 to 3 times too large."}, "notes": ["The gradients are for atoms at rest. Vzz is the tensor's principal value of largest size. A coupling is the size of eQVzz/h, for the isotope's tabulated quadrupole moment Q (Stone, IAEA, INDC(NDS)-0833, 2021). A site's number counts its element's sites in the structure's order.", "The gradients are those of the magnetic state, whose order, uneven filling of the orbitals or slight distortion can give a site a gradient or an asymmetry that the structure's symmetry forbids. Where it makes a site's atoms differ, the largest is given. An NQR line leaves out the hyperfine field of that order, which would split it.", "In our tests on five metals of lanthanides with 4f in the core, each relaxed in both codes, our DFT code's and VASP's gradients at atoms other than the lanthanide and Pt differed by up to a quarter, and small ones and their asymmetries by more.", "Any hyperfine field from the 4f moments of Pr is left out.", "The remaining notes are on the crystal's structure and ground state.", "Pr is calculated as trivalent, with its 4f electrons held in the core, so their moment and levels are left out. Its PAW file is pslibrary's, regenerated with an added f projector that was set by agreement with VASP."], "caution": "Some of these results are doubtful; see the notes after them.", "structure": {"cell": {"a": 4.275, "b": 16.745, "c": 4.205}, "sites": [["Pr", "4c", 0, 0.1091, 0.25], ["Co", "4c", 0, 0.318, 0.25], ["Ge", "4c", 0, 0.4549, 0.25], ["Ge", "4c", 0, 0.7499, 0.25]], "relaxed_in": "r²SCAN", "starting_structure": "a calculated one from the Materials Project"}, "values": {"sites": {"Pr": {"Vzz_1e21_V_per_m2": null}, "Co": {"Vzz_1e21_V_per_m2": -1.53, "asymmetry": 0.51, "Vzz_axis": "along b (towards a neighbouring Ge)", "isotope": "59Co", "quadrupole_coupling_size_MHz": 15.6, "highest_NQR_line_MHz": 3.25}, "Ge1": {"Vzz_1e21_V_per_m2": 9.03, "asymmetry": 0.08, "isotope": "73Ge", "quadrupole_coupling_size_MHz": 42.8, "highest_NQR_line_MHz": 7.13}, "Ge2": {"Vzz_1e21_V_per_m2": -7.14, "asymmetry": 0.42, "isotope": "73Ge", "quadrupole_coupling_size_MHz": 33.8, "highest_NQR_line_MHz": 5.56}}}, "ground_state": {"method": "r²SCAN", "program": "our DFT code", "energy_above_hull_meV_per_atom": 0, "magnetic_order_without_4f_moments": "antiferromagnetic"}, "notes_on_the_results": {"notes": ["In 10²¹ V/m², Vzz comes out as +3.01 (asymmetry 0.76) at Pr. That isn't given as a value, since the 4f electrons are frozen as a round shell, which leaves out their own gradient.", "By Löwdin's projections, Co's d orbitals hold 7.99 electrons, and dxy + dx²−y² − (dxz + dyz)/2 − dz² is −0.05, with z along the axis of Vzz. These counts move charge from anions to cations, so they compare only between sites with like neighbours, and to about 0.03 electron. A positive imbalance makes Vzz more positive, but uneven p orbitals, which aren't counted, often outweigh it.", "At Ge1 and Ge2, a coarser mesh of k-points may change the gradient by up to a quarter, or by 0.04 × 10²¹ V/m² where it is small.", "The remaining notes are on the crystal's structure and ground state.", "Only some starts reach its moments, and DFT often gives such a metal moments that the real one lacks, so this one's may not be real."]}, "run_times": {"this_property": ["Our DFT code, r²SCAN single point with electric field gradients, 2 runs (16 atoms, spin-polarised): 3.1 min (320 k-points) and 5.3 min (672 k-points) on 16 vCPUs (AMD EPYC).", "Our DFT code, r²SCAN single point (16 atoms, 288 k-points, spin-polarised): 3.6 min on 16 vCPUs (AMD EPYC).", "Together these used 3.2 vCPU-hours."]}}